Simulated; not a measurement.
{"formula": "Cs2Pa3PuO12", "space_group": "R-3m", "property": "orbital make-up of the electronic states", "method": {"name": "r²SCAN, with Löwdin's projections of the states", "program": "our DFT code", "known_error": "In our tests on 61 crystals, our DFT code and VASP agreed within 0.05 eV on a centre and 1 point on a share nine times in ten, but another choice of orbitals often changes a share by 10 to 60% of itself, and typically moves a centre by 0.1 eV, or by 0.3 for an early metal's d and 0.7 for a metal's p."}, "notes": ["Our DFT code projects the states on free atoms' orbitals, made orthogonal by Löwdin's method, and our own script averages over energy, so counts and shares are approximate.", "A shell's centre is the mean energy of the middle 80% of its filled states, over all its element's atoms, and its marks are the means around their 10% and 90% points. Its count includes its share of the bonds, so a formally empty shell has one too.", "What a shell has below the lowest energy that is counted, as in the 2s bands of N, O and F, is left out, so its count can be short.", "Energies are from the valence-band top, and states are counted down to −12 eV, or −17 for Cs 5p. A shell may have gaps between its marks, so its centre is a mean and needn't be a level. Weight in a distant band can pull a mark far out, and the centre too.", "In reality the 5f states of Pa and Pu are much changed by spin–orbit coupling and by correlation, which are left out, so their figures are only a rough guide.", "The shares of the highest filled and the lowest empty state are means over any states that are degenerate with them. Those within 0.3 eV can differ, since a flatter band nearby can outweigh that state.", "The rest of the states lies in shells that aren't named, such as most elements' outer s, or in no orbital, as between the atoms. Most metals' empty p shells aren't projected on, so their neighbours' counts and shares take in part of that weight.", "The empty d shell of Cs isn't projected on, so the other atoms' shares take in part of that weight.", "The d shells of Pa and Pu are wide enough to take in part of the neighbours' states, so their weight in the filled states can be too high.", "These states are calculated without spin–orbit coupling, which would split Cs 5p.", "The remaining notes are on the crystal's structure and ground state.", "Few compounds of Pa have been made, so a missing competing phase is likelier than usual.", "A partly filled 5f shell has several states in r²SCAN, and a calculation can end in one that is up to 0.1 eV per atom above the lowest, with another gap and another ranking of the magnetic orders.", "r²SCAN puts the filled 5f levels of plutonium too high and the empty ones too low, so the real gap may be much wider than r²SCAN's, as it was by 1.5 to 2 eV in our tests of three dioxides.", "With spin–orbit coupling a gap in r²SCAN is usually too narrow, so it needn't be nearer the real one than the gap without.", "r²SCAN can choose the wrong magnetic order, or give one to a crystal that really has none."], "caution": "The crystal's structure or ground state is in some doubt; see the notes after the results.", "structure": {"cell": {"a": 7.973, "c": 19.64}, "sites": [["Cs", "6c", 0, 0, 0.3796], ["Pa", "9d", 0.5, 0, 0.5], ["Pu", "3a", 0, 0, 0], ["O", "18h", 0.119, 0.881, 0.9423], ["O", "18h", 0.1274, 0.8726, 0.1913]], "relaxed_in": "r²SCAN", "starting_structure": "a calculated one from the Alexandria database"}, "values": {"filled_shells": {"Cs 5p": {"electrons_per_atom": 5.9, "centre_eV": -6.91, "lower_mark_eV": -7.0, "upper_mark_eV": -6.8}, "Pa 6d": {"electrons_per_atom": 1.5, "centre_eV": -2.82, "lower_mark_eV": -3.9, "upper_mark_eV": -1.5}, "Pa 5f": {"electrons_per_atom": 1.5, "centre_eV": -1.56, "lower_mark_eV": -2.8, "upper_mark_eV": -0.4}, "Pu 6d": {"electrons_per_atom": 1.6, "centre_eV": -3.36, "lower_mark_eV": -4.1, "upper_mark_eV": -2.3}, "Pu 5f": {"electrons_per_atom": 4.7, "centre_eV": -1.88, "lower_mark_eV": -3.1, "upper_mark_eV": -0.6}, "O 2p": {"electrons_per_atom": 4.5, "centre_eV": -1.94, "lower_mark_eV": -3.5, "upper_mark_eV": -0.4}}, "shares_within_0.3_eV_of_the_valence_band_top_percent": {"O 2p": 81, "Pa 5f": 10, "Pu 5f": 2, "Pa 6d": 1, "the rest": 7}, "shares_within_0.3_eV_of_the_conduction_band_bottom_percent": {"Pu 5f": 75, "O 2p": 18, "Pa 5f": 3, "Pa 6d": 1, "the rest": 2}, "shares_of_the_highest_filled_state_percent": {"O 2p": 71, "Pa 5f": 19, "the rest": 10}, "shares_of_the_lowest_empty_state_percent": {"Pu 5f": 76, "O 2p": 16, "Pa 5f": 4, "Pa 6d": 2, "the rest": 2}}, "ground_state": {"method": "r²SCAN", "program": "our DFT code", "energy_above_hull_meV_per_atom": 27, "magnetic_order": "antiferromagnetic"}, "notes_on_the_results": {"notes": ["The highest energy at which Cs 5p holds most of the states is −6.83 eV, and the next band begins 2.45 eV above that.", "The remaining notes are on the crystal's structure and ground state.", "The ground state's moments on plutonium are the spins alone, without the orbital moments that spin–orbit coupling brings. The real moments on plutonium, and their order, may be quite different, or they may vanish.", "The spins lie 8.0 Å or more apart and hardly couple, so they would be paramagnetic at all but the lowest temperatures.", "The ground state's band edges weren't searched for again with spin–orbit coupling, so its gap with that may be too wide."]}, "run_times": {"this_property": ["Our DFT code, r²SCAN single point with density of states (36 atoms, 4×4×4 k-mesh, 8×8×8 k-mesh for the density of states, spin-polarised): 83 s on 16 vCPUs (AMD EPYC)."]}}